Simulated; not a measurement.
{"material": "amorphous SiO₂/largely crystalline HfO₂ with an oxide layer of Hg, at 3.6×10¹⁴ cations/cm²", "family": "thinner and thicker dipole layers between amorphous silica and largely crystalline hafnia", "design": {"dopant": "Hg", "codopant": null, "share": 50, "cations": 4}, "added_cations_1e14_per_cm2": {"Hg": 3.63}, "method": "Learned potentials made this structure. NEP89 quenched the two films, and PET-MAD relaxed them, and then, with every mass set to 25 u, melted the middle of the stack at 5000 K, held it at 3200 K for 4.5 ps, cooled it to 1400 K in 9 ps and then to 100 K, and relaxed it. r²SCAN at 500 eV (PAW, Γ point, dipole correction) then relaxed it for up to 12 steps, towards 0.12 eV/Å. Atoms tagged 0 stayed where the potentials put them, and those tagged 2 moved as one body. The undoped stacks' and crystalline oxides' values were calculated beforehand in the DFT code, with the same PAW files. A threshold shift is the vacuum step of a blank, which is the same stack with a layer of HfO₂, less this stack's. The blank's layer has as many cations as this one. What HSE06 adds to the blank is taken from a blank with eight. No cell was tested for whether bonds still join the silica to the hafnia.", "check_against_measurements": "At this dose the method failed its check. With La, Al and Y, mean shifts from the blank were 0.165 V off, where predicting no shift gives 0.166, though the three came out in the measured order. From the stack with no layer, which wasn't the check's zero, they were 0.05 V off. The measured values were interpolated or scaled from other doses, and the other elements and quantities are unchecked at this one. No measured shift was compared for Hg.", "limits": "There is no silicon channel, gate metal or fixed charge, and the layer was put at the interface by hand. The potentials have no explicit long-range electrostatics. PET-MAD's energies favour large dipoles more than r²SCAN's do, so it probably exaggerates differences between layers. The slab's free faces can set its gap. The melt's height is fixed by an assumed volume for each oxide, which the added thickness mostly repeats.", "note": "This is one small glass. Its step scatters from glass to glass by 0.6 to 1.2 V, depending on the layer, so only the mean of many is a prediction. A state's shares are as the DFT code divides it among the atoms, and another division would give other shares.", "zero_of_the_shifts": "The blank only adds HfO₂ to HfO₂, which should shift nothing, yet its vacuum step lies 0.21 ± 0.05 V from that of the stack with no layer, for an unknown cause. So the zero of these shifts is unsure by about that much, and those from the blank were mostly more negative than the measured ones.", "threshold_shift_of_all_cells_V": {"mean": -0.625, "standard_error": 0.087, "cells": 96, "mean_from_the_stack_with_no_layer": -0.365}, "r2SCAN": {"vacuum_step_hafnia_less_silica_eV": -0.419, "slab_gap_eV": 1.631, "highest_filled_state_shares": {"O": 0.87, "Si": 0.0, "Hf": 0.04, "Hg": 0.09}, "lowest_empty_state_shares": {"O": 0.46, "Si": 0.0, "Hf": 0.05, "Hg": 0.49}, "threshold_shift_V": -0.389, "largest_force_left_eV_per_angstrom": 0.18, "dopants": {"Hg": {"effective_coordination_number": 3.84, "oxygen_bond_angstrom": 2.254, "share_of_its_oxygens_on_Si": 0.07, "share_of_its_oxygens_on_Hf": 1.0}}, "Si_O_Si_bridges": 47, "oxygens_on_one_Si": 2, "O_O_bonds": 0}, "HSE06_on_that_structure": {"vacuum_step_hafnia_less_silica_eV": -0.392, "slab_gap_eV": 2.664}, "structure_from_the_learned_potentials": {"cell_angstrom": [10.5, 10.5, 28.0], "elements": "O Si Si O O Si Si O O Si O O Si O O O O O Si O O O O O O O O O Si O O Si O O O Si Si O O O Si O O O Si O O Si O O Si Si Si O Si O O O O Si O O Si Si Si O Si Si O O O O Hf Hf O Hf Hf O O O Hf Hf O O O O O O O O O O Hf O O O Hf Hf Hf O O O O O O Hf O Hf O O O O O O O O O Hf Hf Hf O O O Hf O O O Hf O O Hf Hf Hf O O Hf O O Hf O O Hf O Hf O O Hg Hg Hg Hg O O", "tags": "10001011111010010011000010101010111011110000100001011100011010100010011012111211221212221212222112122111222112121122222121111112121121222211112211111111", "positions_angstrom": [[10.305, 0.049, 10.095], [2.773, 7.508, 6.163], [5.548, 6.995, 6.968], [3.584, 1.217, 7.908], [2.532, 2.01, 10.048], [3.217, 6.475, 8.674], [10.378, 4.991, 10.667], [2.817, 2.808, 12.447], [4.077, 10.308, 10.172], [4.505, 9.969, 11.717], [8.24, 2.54, 9.276], [2.497, 7.604, 7.763], [2.324, 1.333, 13.047], [8.548, 8.969, 6.006], [0.393, 4.509, 6.742], [0.004, 8.931, 12.247], [6.854, 7.806, 7.479], [10.115, 5.268, 9.105], [3.844, 1.239, 9.472], [4.511, 8.376, 11.879], [9.142, 8.653, 8.576], [6.147, 5.694, 6.206], [2.276, 0.732, 5.776], [8.913, 0.657, 7.543], [1.303, 4.255, 10.862], [10.33, 0.14, 5.398], [0.86, 0.948, 12.372], [8.212, 4.478, 7.449], [10.257, 10.442, 11.737], [4.796, 1.503, 5.626], [9.165, 4.079, 11.227], [2.027, 4.667, 6.696], [3.17, 6.723, 10.24], [8.726, 0.191, 12.216], [5.182, 2.095, 9.843], [0.05, 9.358, 8.996], [5.315, 3.709, 9.641], [3.43, 0.199, 12.683], [6.015, 10.458, 12.093], [2.087, 7.478, 12.319], [6.69, 4.342, 6.906], [7.545, 0.778, 5.282], [4.416, 7.71, 6.011], [2.776, 3.269, 6.286], [7.352, 0.609, 11.47], [5.593, 3.934, 8.049], [2.401, 5.958, 5.728], [9.656, 5.201, 7.558], [9.346, 6.672, 6.947], [7.353, 2.215, 11.724], [8.824, 0.057, 6.011], [2.637, 3.372, 10.927], [0.745, 7.742, 11.455], [0.882, 8.259, 9.9], [1.202, 10.078, 6.103], [2.55, 5.073, 8.184], [4.798, 6.534, 8.328], [10.368, 6.386, 11.458], [3.934, 4.2, 10.346], [6.364, 1.635, 6.039], [6.612, 4.308, 10.405], [6.475, 1.238, 7.621], [7.875, 3.315, 10.667], [3.366, 1.736, 6.393], [7.773, 1.135, 8.605], [0.888, 9.844, 7.694], [3.561, 7.061, 11.782], [8.456, 7.984, 7.271], [6.737, 3.186, 5.794], [4.294, 5.903, 12.604], [7.42, 0.199, 9.883], [1.851, 8.677, 5.51], [4.592, 3.073, 18.502], [4.539, 2.208, 22.292], [2.776, 2.01, 18.82], [8.008, 3.358, 18.665], [0.909, 8.582, 18.577], [2.788, 1.06, 22.716], [3.01, 5.151, 15.164], [6.286, 9.847, 19.068], [2.785, 10.126, 21.189], [6.291, 10.124, 21.187], [1.017, 1.873, 17.036], [4.538, 3.461, 20.71], [8.603, 1.727, 15.913], [6.29, 8.751, 22.657], [9.788, 8.75, 22.668], [8.049, 8.713, 20.705], [4.243, 9.67, 16.911], [2.786, 6.312, 22.717], [9.781, 7.464, 18.772], [4.538, 0.737, 20.901], [9.786, 4.87, 21.193], [8.038, 5.989, 20.897], [6.289, 1.059, 22.715], [2.779, 9.73, 19.022], [8.082, 8.5, 18.56], [4.538, 7.459, 22.289], [6.201, 5.93, 17.403], [1.03, 8.713, 20.705], [8.04, 3.463, 20.708], [9.744, 9.988, 19.028], [4.718, 4.446, 17.027], [6.428, 2.15, 18.562], [1.037, 0.74, 20.9], [2.785, 4.872, 21.195], [4.537, 5.986, 20.902], [0.959, 3.279, 18.57], [6.327, 4.679, 19.09], [6.29, 3.501, 22.663], [0.952, 4.582, 16.986], [8.04, 0.74, 20.897], [9.775, 4.526, 19.115], [4.355, 6.906, 17.607], [1.037, 3.462, 20.713], [2.784, 8.752, 22.657], [6.288, 6.311, 22.716], [8.04, 2.207, 22.291], [6.288, 4.873, 21.192], [4.78, 5.059, 14.345], [4.539, 8.711, 20.705], [5.861, 6.376, 15.304], [8.0, 7.033, 16.915], [7.958, 3.405, 15.129], [1.76, 7.199, 17.531], [7.658, 4.312, 16.865], [2.762, 4.562, 18.946], [8.04, 7.459, 22.288], [4.388, 1.758, 16.908], [9.784, 3.499, 22.667], [9.802, 0.642, 17.247], [2.743, 0.622, 17.32], [1.035, 7.46, 22.29], [6.39, 7.402, 18.793], [9.785, 6.307, 22.718], [9.788, 10.121, 21.191], [9.788, 1.056, 22.718], [1.036, 5.987, 20.902], [4.678, 8.669, 18.572], [8.148, 9.813, 16.942], [9.591, 2.088, 18.611], [2.842, 5.596, 17.111], [2.788, 3.502, 22.668], [1.037, 2.206, 22.295], [0.933, 9.887, 17.01], [2.162, 1.544, 14.632], [6.737, 8.516, 15.335], [9.816, 5.926, 16.906], [6.246, 0.571, 16.772], [0.782, 3.132, 14.807], [9.595, 4.261, 14.51], [6.186, 3.633, 14.272]]}, "structure_after_r2SCAN": {"cell_angstrom": [10.5, 10.5, 28.0], "elements": "O Si Si O O Si Si O O Si O O Si O O O O O Si O O O O O O O O O Si O O Si O O O Si Si O O O Si O O O Si O O Si O O Si Si Si O Si O O O O Si O O Si Si Si O Si Si O O O O Hf Hf O Hf Hf O O O Hf Hf O O O O O O O O O O Hf O O O Hf Hf Hf O O O O O O Hf O Hf O O O O O O O O O Hf Hf Hf O O O Hf O O O Hf O O Hf Hf Hf O O Hf O O Hf O O Hf O Hf O O Hg Hg Hg Hg O O", "tags": "10001011111010010011000010101010111011110000100001011100011010100010011012111211221212221212222112122111222112121122222121111112121121222211112211111111", "positions_angstrom": [[10.262, 0.062, 10.063], [2.773, 7.508, 6.163], [5.548, 6.995, 6.968], [3.584, 1.217, 7.908], [2.542, 2.01, 10.074], [3.217, 6.475, 8.674], [10.38, 4.986, 10.662], [2.772, 2.814, 12.484], [4.062, 10.306, 10.184], [4.468, 9.974, 11.734], [8.232, 2.536, 9.278], [2.497, 7.604, 7.763], [2.248, 1.322, 13.039], [8.548, 8.969, 6.006], [0.393, 4.509, 6.742], [-0.133, 8.932, 12.199], [6.854, 7.806, 7.479], [10.115, 5.268, 9.105], [3.844, 1.241, 9.476], [4.488, 8.374, 11.923], [9.142, 8.653, 8.576], [6.147, 5.694, 6.206], [2.276, 0.732, 5.776], [8.913, 0.657, 7.543], [1.302, 4.253, 10.862], [10.33, 0.14, 5.398], [0.835, 0.939, 12.284], [8.212, 4.478, 7.449], [10.195, 10.454, 11.7], [4.796, 1.503, 5.626], [9.171, 4.065, 11.198], [2.027, 4.667, 6.696], [3.118, 6.774, 10.221], [8.686, 0.242, 12.212], [5.184, 2.096, 9.845], [0.05, 9.358, 8.996], [5.309, 3.711, 9.639], [3.4, 0.219, 12.7], [5.982, 10.47, 12.104], [2.031, 7.635, 12.299], [6.69, 4.342, 6.906], [7.545, 0.778, 5.282], [4.416, 7.71, 6.011], [2.776, 3.269, 6.286], [7.309, 0.636, 11.468], [5.593, 3.934, 8.049], [2.401, 5.958, 5.728], [9.656, 5.201, 7.558], [9.346, 6.672, 6.947], [7.311, 2.246, 11.728], [8.824, 0.057, 6.011], [2.638, 3.377, 10.945], [0.677, 7.769, 11.444], [0.864, 8.265, 9.895], [1.202, 10.078, 6.103], [2.55, 5.073, 8.184], [4.798, 6.534, 8.328], [10.368, 6.375, 11.464], [3.924, 4.198, 10.334], [6.364, 1.635, 6.039], [6.612, 4.322, 10.386], [6.475, 1.238, 7.621], [7.865, 3.328, 10.656], [3.366, 1.736, 6.393], [7.773, 1.135, 8.605], [0.888, 9.844, 7.694], [3.464, 7.11, 11.766], [8.456, 7.984, 7.271], [6.737, 3.186, 5.794], [3.998, 5.829, 12.52], [7.391, 0.214, 9.888], [1.851, 8.677, 5.51], [3.898, 3.124, 18.099], [3.82, 2.241, 21.859], [2.056, 2.07, 18.259], [7.311, 3.336, 18.259], [0.219, 8.648, 18.139], [2.068, 1.093, 22.283], [2.252, 5.044, 14.771], [5.582, 9.877, 18.598], [2.066, 10.159, 20.756], [5.572, 10.157, 20.754], [0.236, 1.893, 16.546], [3.819, 3.494, 20.277], [7.863, 1.595, 15.444], [5.571, 8.784, 22.224], [9.069, 8.784, 22.235], [7.33, 8.746, 20.272], [3.545, 9.71, 16.445], [2.067, 6.346, 22.284], [9.105, 7.507, 18.401], [3.819, 0.77, 20.468], [9.067, 4.904, 20.76], [7.319, 6.022, 20.464], [5.57, 1.092, 22.282], [2.069, 9.762, 18.566], [7.38, 8.479, 18.182], [3.819, 7.492, 21.856], [5.538, 5.947, 17.074], [0.311, 8.746, 20.272], [7.321, 3.496, 20.275], [8.965, 10.018, 18.51], [4.078, 4.486, 16.499], [5.707, 2.18, 18.273], [0.318, 0.773, 20.467], [2.066, 4.905, 20.762], [3.818, 6.019, 20.469], [0.232, 3.256, 18.151], [5.585, 4.683, 18.66], [5.57, 3.534, 22.23], [0.293, 4.592, 16.618], [7.321, 0.773, 20.464], [9.062, 4.531, 18.682], [3.685, 6.939, 17.157], [0.318, 3.495, 20.28], [2.065, 8.785, 22.224], [5.569, 6.344, 22.283], [7.321, 2.24, 21.858], [5.569, 4.906, 20.759], [4.188, 4.882, 14.25], [3.82, 8.744, 20.272], [5.289, 6.409, 14.944], [7.347, 6.939, 16.636], [7.395, 3.338, 14.715], [1.069, 7.229, 17.144], [6.999, 4.248, 16.439], [2.125, 4.607, 18.509], [7.32, 7.492, 21.855], [3.816, 1.802, 16.534], [9.065, 3.532, 22.234], [9.119, 0.637, 16.759], [2.088, 0.686, 16.723], [0.316, 7.493, 21.857], [5.67, 7.43, 18.428], [9.066, 6.34, 22.285], [9.069, 10.154, 20.758], [9.069, 1.089, 22.285], [0.316, 6.02, 20.469], [3.947, 8.726, 18.129], [7.324, 9.65, 16.329], [8.883, 2.085, 18.139], [2.147, 5.647, 16.725], [2.069, 3.535, 22.235], [0.318, 2.239, 21.862], [0.228, 9.895, 16.521], [1.914, 1.487, 14.596], [6.233, 8.293, 15.065], [9.161, 5.906, 16.569], [5.622, 0.663, 16.433], [0.464, 3.326, 14.516], [9.054, 4.12, 14.096], [5.602, 3.553, 13.914]]}, "run_times": ["melt and quench of 2 cells with the learned potential PET-MAD, 64 runs (152 atoms): 1,968 to 5,319 s each on 4 vCPUs (AMD EPYC, Intel Xeon).", "r²SCAN relaxation, 122 runs (152 atoms): 125 to 1,780 s each on 16 vCPUs (AMD EPYC, Intel Xeon).", "HSE06 single point, 4 runs (152 atoms): 335 to 426 s each on 16 vCPUs (AMD EPYC)."]}